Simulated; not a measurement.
{"title": "Selective deposition: binding and first reactions of HfCp(OMe)₃ [(cyclopentadienyl)trimethoxohafnium] on bare W(110)", "notation": "A star marks what is bound to the surface. Cp is cyclopentadienyl and OMe is methoxo.", "series": [{"series": "Selective deposition: HfCp(OMe)₃ [(cyclopentadienyl)trimethoxohafnium] on each surface", "what_changes": "the surface"}, {"series": "Selective deposition: each precursor on bare W(110)", "what_changes": "the precursor"}], "method": {"slab": "The slab was cut from the bulk crystal, with 4 atomic layers. The lowest 2 are held at the bulk's places. For this record DFT relaxed all but the 32 held atoms of the slab's 64 (W₆₄), in a periodic cell of 10.95 by 10.95 Å at 109° (1.13 nm²) that is 27.5 Å high.", "dft": "Plane-wave PAW DFT, with a cutoff of 540 eV (around which the plane waves fade out), a 3×3 mesh of k-points centred on Γ, Gaussian smearing of 0.2 eV and a dipole correction. Each gas is one molecule in a box, at the same cutoff. Structures were converged on r²SCAN+rVV10's own forces, to 0.03 eV/Å unless a doubt says otherwise, by our optimiser, in which a learned potential only chooses the next point. Each energy is then a single point with a search for lower electronic states, magnetic ones included. The values in optB88-vdW, rev-vdW-DF2 and RPBE are such single points on r²SCAN+rVV10's structures, and not those methods' own minima or saddles. RPBE has no dispersion term, so can put a state that dispersion binds, as it does a large adsorbed molecule, far too high.", "search_for_poses": "Poses of the whole molecule were proposed by the learned potential PET-MAD-S 1.6.0 and another learned potential, from 240 starts and by brief heating. DFT relaxed 6 of the lowest. The bound state is the lowest that stayed whole, of those and of the reactions' own starts, and a lower one may exist.", "search_for_reactions": "The sorts of reaction were chosen by rule, from the molecule's groups and the face's sites. Each was searched with the potential PET-MAD (PET-MAD-S 1.6, learned from r²SCAN without spin), with D3(BJ) added, from many docked starts at a few sites of each kind and from the lowest poses, by climbing from half-made bonds and by driving them. DFT followed the likeliest paths of the likeliest sorts, going by their tops and by how firmly their products are held. A product is its own path's, and a lower one may lie at another site. A saddle has a negative curvature in DFT, and was followed down on both sides. No barrier was searched for between the gas, the bound state and a path's own start. A lower path, or another reaction altogether, may exist.", "warnings": "The optimiser's points go through the program's interface for dynamics, which can warn of a trajectory's energy whenever the search jumps to an unrelated structure. A real change of electronic state at a given structure shows against its single point, and is then listed as a doubt.", "states": "All of these are r²SCAN+rVV10's, unless a key names another method. An atom's number is its place in the cell, and a bonded neighbour is any atom within about 1.3 times the sum of the covalent radii, which at a saddle can be a mere contact. Energies count from the surface before the step, with any arriving gas far away. An imaginary wavenumber is from DFT's curvature along a direction that the optimiser's model gave, so its size is a lower limit. Where a molecule has no bound empty level, its LUMO is a state of its box. A d band's centre is taken from 10 eV below the Fermi level to 5 eV above. The dipole is the whole cell's, and is positive where its positive end is on top. Lists of vibrations hold the other atoms still, and so can give a smaller imaginary one. Positions are those of the molecule and the atoms that hold it, with the vacuum along +z."}, "known_errors": ["This method's transition states missed our check against measurements: r²SCAN+rVV10 put 18 of 19, mostly of small molecules on silicon and metals, lower against the gas than experiments do, and was off by 0.38 eV on average (76% of their mean size, or 3.7 decades in a rate at 250 °C), and rev-vdW-DF2 by 0.30 eV (59%). A second check judged r²SCAN+rVV10's mean errors by pass marks that we fixed beforehand. Its measurements are mostly of small molecules, and its desorptions mostly of weakly bound ones, near 200 K. The 55 free-energy barriers to desorption from metals were 22% off, mostly too high, which passes, but is no better than guessing one value for all (rev-vdW-DF2 was 30% off, mostly too low, and misses). Without Au and Ag r²SCAN+rVV10's error is 32%, which would miss. The 31 on bare oxides and graphite were 18% off, which passes (rev-vdW-DF2 was 29% off, and misses). The 20 prefactors of desorption were 1.5 decades off, mostly too high, which only just passes, but is no better than guessing one value for all. The 16 free-energy barriers to a first reaction on metals were 26% off, mostly too low, which misses (rev-vdW-DF2 was 26% off, mostly too low, and misses). The 14 free-energy barriers to a layer's decomposition on metals were 51% off, mostly too high, which misses, and is no better than guessing one value for all (rev-vdW-DF2 was 50% off, and misses). The worst was four times too high, in a perfect layer that left its fragments no free site, and 3 more layers gave no value. The 10 chances that a precursor reacts at a collision were 4.2 decades off, too high in 8, which misses, and is no better than guessing one value for all (rev-vdW-DF2 was 4.0 decades off, too high in 8, and misses). About half of those references are our estimates from the dose that saturates a face, whereas the calculation is for its best site. The 12 chances that H₂ or CH₄ reacts at a collision with a metal were 1.6 decades off, too high in 12, which passes (rev-vdW-DF2 was 1.0 decades off, too high in 10, and passes). The 43 full layers' densities were 27% off, which misses. On metals the outcome was right for 42 of 43 molecules that react on heating, and 18 of 27 that leave whole, which misses. Another 5 of its slowest cases hadn't ended. No rate was checked for a precursor of Mo, Ru or Hf, on a native oxide, or for any precursor on a layer.", "In r²SCAN+rVV10, 39 bound states moved by 0.02 eV on average (1% of the binding), and by 0.2 eV at most. The tops of 34 fastest reactions moved by 0.11 eV (11% of the barrier): four were lower by 0.1 to 0.5 eV, and three were higher, the worst by 0.8 and 1.2 eV. Once a slower reaction's top fell by 0.5 eV, which made it the fastest. Both searches share their potentials and their rules for sites, so they can miss the same path.", "Outside the rates, energies are electronic ones, extrapolated to no smearing, with no zero-point, thermal or entropy terms and no spin–orbit coupling. They hold for this slab and coverage, and the slab's size wasn't varied for this case.", "The face is one ideal slab, without steps, defects or impurities other than any that its description names, and it carries one such molecule in each cell.", "These are calculated steps on ideal slabs, and no forecast of whether or where a film grows, even where the methods agree. A rule that we built on such steps called 22 of 50 published cases of selective deposition rightly (44%), where always saying “no selectivity” gets 25."], "binding": {"value": {"quantity": "adsorption energy, which is negative where it binds. With its sign turned it's the barrier to desorption, if none lies in the way of adsorption", "eV": {"r²SCAN+rVV10": -3.86, "optB88-vdW": -3.37, "rev-vdW-DF2": -3.3, "RPBE": -0.79}, "agreement": "The slab's 3 methods with dispersion agree on the sign, and span 0.56 eV, or 15% of r²SCAN+rVV10's value. RPBE, without dispersion, has the same sign as r²SCAN+rVV10."}, "relaxed_poses_above_the_lowest_in_r²SCAN+rVV10_eV": "0.00, 0.44, 0.68, 0.68, 0.75, 0.80. These are the relaxations' own energies, before any search for a lower magnetic state.", "held_by": "4 bonds between its Hf and the face's W and 3 bonds between its O and the face's W", "shortest_distances_Å": {"its Hf to the face's W": 2.79, "its O to the face's W": 2.05}, "its_most_stretched_bond": "Hf–O, by 14%", "states": {"the surface alone": {"bonded_neighbours_Å": {"W61": "10 W at 2.68 to 3.16", "W64": "10 W at 2.68 to 3.16"}, "bader_charges_e": {"W61": -0.06, "W64": -0.06}, "work_function_eV": 4.99, "d_band_centres_from_the_fermi_level_eV": {"W61": -0.2, "W64": -0.2}, "dipole_e_Å": 0.06}, "the free molecule": {"bonded_neighbours_Å": {"Hf65": "O87 1.92, O82 1.92, O77 1.93, C69 2.51, C68 2.52, C70 2.52, C67 2.52, C66 2.52", "O77": "C76 1.39, Hf65 1.93"}, "bader_charges_e": {"Hf65": 2.53, "O77": -1.25}, "homo_lumo_gap_eV": {"r²SCAN+rVV10": 5.6}}, "the bound molecule": {"bonded_neighbours_Å": {"W61": "O77 2.05, 10 W at 2.74 to 3.23, Hf65 3.24", "W64": "10 W at 2.64 to 3.31, Hf65 2.79", "Hf65": "O82 2.12, O87 2.16, O77 2.19, C68 2.52, C66 2.54, C69 2.54, C67 2.54, C70 2.54, W64 2.79, W49 3.16, W52 3.22, W61 3.24", "O77": "C76 1.42, W61 2.05, Hf65 2.19"}, "bader_charges_e": {"W61": 0.38, "W64": -0.33, "Hf65": 2.09, "O77": -1.22, "sum over the atoms from the gas": -0.52}, "work_function_eV": 3.67, "dipole_e_Å": 0.88}}, "vibrations": {"method": "r²SCAN+rVV10, harmonic, with imaginary wavenumbers written as negative", "moving_atoms": "C8H14HfO3", "zero_point_energy_less_the_reactants_eV": 0.07, "wavenumbers_per_cm": [3235, 3227, 3220, 3207, 3205, 3079, 3062, 3042, 3014, 3012, 3004, 2939, 2934, 2930, 1474, 1472, 1466, 1463, 1461, 1459, 1455, 1454, 1449, 1444, 1435, 1393, 1384, 1283, 1174, 1169, 1166, 1150, 1150, 1148, 1147, 1083, 1081, 1051, 1042, 1037, 1031, 1027, 905, 897, 861, 857, 808, 808, 792, 624, 619, 470, 433, 414, 343, 340, 326, 306, 277, 274, 269, 252, 229, 218, 214, 211, 187, 172, 171, 124, 115, 100, 96, 79, 62, 54, 48, 44]}, "positions_Å": "W49 3.69 5.22 12.76; W52 4.54 2.56 12.81; W61 0.91 5.14 12.82; W64 1.78 2.52 12.59; Hf65 2.48 3.49 15.11; C66 0.66 3.01 16.81; C67 1.13 1.75 16.37; C68 2.47 1.61 16.79; C69 2.82 2.77 17.52; C70 1.71 3.64 17.53; H71 -0.31 3.43 16.60; H72 0.56 1.03 15.79; H73 3.11 0.76 16.59; H74 3.76 2.96 18.01; H75 1.67 4.60 18.02; C76 0.92 6.29 15.66; O77 1.05 5.13 14.86; H78 0.08 6.90 15.29; H79 1.84 6.88 15.64; H80 0.69 5.99 16.69; C81 4.74 5.66 15.69; O82 3.68 5.22 14.85; H83 4.92 6.72 15.51; H84 4.47 5.50 16.74; H85 5.66 5.10 15.47; C86 5.52 2.21 15.71; O87 4.47 2.68 14.88; H88 5.57 1.12 15.68; H89 5.35 2.55 16.74; H90 6.48 2.61 15.37"}, "reactions": [{"sort": "scission of one of its C–H bonds", "equation": "HfCp(OMe)₃ → HfC₈H₁₂O₃* + H* + H*, in which further bonds part too", "reacting_bonds": {"where_the_path's_search_began": "at a C bonded to two C, one H and one Hf, with the molecule's H brought to a W atom bonded to ten W, and its C to a W atom bonded to ten W", "bonds_to_break": ["C67–H72"], "pairs_that_the_search_drew_together": ["H72–W59", "C67–W64"]}, "outcome": "One saddle was found on the path.", "doubts": ["Some of these results are doubtful; see the notes after them."], "values": [{"quantity": "barrier, from the bound molecule to the highest saddle", "eV": {"r²SCAN+rVV10": 0.56, "optB88-vdW": 0.94, "rev-vdW-DF2": 0.63, "RPBE": 1.22}, "agreement": "The slab's 3 methods with dispersion span 0.38 eV, or 68% of r²SCAN+rVV10's value."}, {"quantity": "energy of the highest saddle, from the reactants apart", "eV": {"r²SCAN+rVV10": -3.29, "optB88-vdW": -2.44, "rev-vdW-DF2": -2.67, "RPBE": 0.42}, "agreement": "The slab's 3 methods with dispersion agree on the sign, and span 0.85 eV, or 26% of r²SCAN+rVV10's value. RPBE, without dispersion, has the opposite sign to r²SCAN+rVV10."}, {"quantity": "reaction energy with all the products on the surface, from the reactants apart", "eV": {"r²SCAN+rVV10": -6.22, "optB88-vdW": -5.14, "rev-vdW-DF2": -5.36, "RPBE": -2.26}, "agreement": "The slab's 3 methods with dispersion agree on the sign, and span 1.08 eV, or 17% of r²SCAN+rVV10's value. RPBE, without dispersion, has the same sign as r²SCAN+rVV10."}], "states": [{"state": "the path's start", "is": "a minimum", "energy_eV": -3.3, "lengths_Å": {"C67–H72": 1.24, "H72–W59": 2.33, "C67–W64": 2.34}, "bonded_neighbours_Å": {"W59": "10 W at 2.58 to 3.20", "W64": "C67 2.34, C68 2.34, Hf65 2.68, 10 W at 2.69 to 3.31", "C67": "H72 1.24, C66 1.46, C68 1.53, W64 2.34, W60 2.37, Hf65 2.62", "H72": "C67 1.24, W60 1.96"}, "bader_charges_e": {"W59": 0.01, "W64": 0.07, "C67": -0.46, "H72": -0.05, "sum over the atoms from the gas": -1.47}, "work_function_eV": 3.14, "dipole_e_Å": 1.21, "other_bonds_since_the_reactants": "W49–Hf65, W49–O82, W52–Hf65, W52–O87, W60–C67, W60–H72, W61–Hf65, W61–O77 and 4 more formed"}, {"state": "the saddle", "is": "a saddle", "energy_eV": -3.29, "lengths_Å": {"C67–H72": 1.32, "H72–W59": 2.22, "C67–W64": 2.32}, "imaginary_wavenumber_per_cm": 334, "bonded_neighbours_Å": {"W59": "10 W at 2.58 to 3.20", "W64": "C67 2.32, C68 2.33, Hf65 2.68, 10 W at 2.69 to 3.31", "C67": "H72 1.32, C66 1.46, C68 1.53, W64 2.32, W60 2.33, Hf65 2.63", "H72": "C67 1.32, W60 1.93"}, "bader_charges_e": {"W59": 0.03, "W64": 0.08, "C67": -0.49, "H72": -0.1, "sum over the atoms from the gas": -1.55}, "work_function_eV": 3.15, "dipole_e_Å": 1.21, "other_bonds_since_the_reactants": "W49–Hf65, W49–O82, W52–Hf65, W52–O87, W60–C67, W60–H72, W61–Hf65, W61–O77 and 4 more formed"}, {"state": "the path's end", "is": "a minimum", "energy_eV": -6.22, "lengths_Å": {"C67–H72": 4.98, "H72–W59": 3.68, "C67–W64": 2.32}, "bonded_neighbours_Å": {"W59": "H73 2.03, C68 2.40, C67 2.42, 10 W at 2.71 to 3.19", "W64": "C68 2.32, C67 2.32, Hf65 2.62, 10 W at 2.64 to 3.26", "C67": "C66 1.46, C68 1.51, W60 2.20, W64 2.32, W59 2.42, Hf65 2.61", "H72": "W54 1.91, W55 2.04, W50 2.05"}, "bader_charges_e": {"W59": 0.4, "W64": 0.05, "C67": -0.69, "H72": -0.5, "sum over the atoms from the gas": -2.83}, "work_function_eV": 3.25, "dipole_e_Å": 1.13, "other_bonds_since_the_reactants": "W49–Hf65, W49–O82, W50–H72, W52–Hf65, W52–O87, W54–H72, W54–H73, W55–H72 and 10 more formed, and C68–H73 parted"}], "vibrations_at_its_top": {"method": "r²SCAN+rVV10, harmonic, with imaginary wavenumbers written as negative", "moving_atoms": "C8H14HfO3", "zero_point_energy_less_the_reactants_eV": -0.24, "wavenumbers_per_cm": [3227, 3220, 3167, 3031, 3027, 3024, 3018, 3011, 2995, 2939, 2937, 2921, 1556, 1473, 1471, 1466, 1460, 1458, 1455, 1454, 1445, 1440, 1431, 1403, 1384, 1296, 1207, 1179, 1176, 1173, 1156, 1153, 1147, 1118, 1091, 1074, 1065, 1052, 1050, 1047, 995, 896, 889, 842, 828, 800, 776, 738, 589, 584, 462, 413, 399, 358, 343, 333, 328, 317, 313, 289, 270, 243, 231, 224, 219, 210, 180, 173, 169, 159, 146, 124, 104, 90, 90, 78, 72, -331]}, "positions_Å": {"the saddle": "W49 3.70 5.23 12.71; W52 4.60 2.58 12.79; W59 -0.06 -0.08 12.58; W60 -0.94 2.55 12.71; W61 0.91 5.20 12.80; W63 2.72 -0.03 12.71; W64 1.79 2.53 12.65; Hf65 2.54 3.56 15.01; C66 0.37 2.60 15.83; C67 0.47 2.03 14.49; C68 1.71 1.14 14.52; C69 2.25 1.27 15.88; C70 1.38 2.07 16.65; H71 -0.42 3.26 16.14; H72 -0.62 1.35 14.18; H73 1.52 -0.05 14.26; H74 3.08 0.70 16.24; H75 1.50 2.29 17.71; C76 0.91 6.21 15.77; O77 1.06 5.13 14.86; H78 -0.03 6.73 15.56; H79 1.74 6.91 15.67; H80 0.89 5.81 16.79; C81 4.84 5.61 15.64; O82 3.71 5.27 14.85; H83 5.06 6.67 15.52; H84 4.61 5.40 16.70; H85 5.72 5.02 15.34; C86 5.40 2.12 15.80; O87 4.50 2.70 14.89; H88 5.42 1.03 15.68; H89 5.10 2.37 16.83; H90 6.41 2.50 15.62", "the path's end": "W49 3.69 5.20 12.74; W50 2.73 7.78 12.62; W52 4.57 2.56 12.79; W54 -1.81 -2.55 12.66; W55 -2.77 0.04 12.66; W58 0.93 -2.59 12.65; W59 0.02 0.03 12.76; W60 -0.96 2.56 12.68; W61 0.89 5.18 12.80; W63 2.73 -0.03 12.68; W64 1.79 2.55 12.57; Hf65 2.40 3.36 14.99; C66 0.21 2.31 15.66; C67 0.38 1.87 14.28; C68 1.61 0.99 14.28; C69 2.07 0.96 15.66; C70 1.18 1.69 16.47; H71 -0.59 2.95 16.00; H72 -3.10 -1.66 13.74; H73 -0.34 -1.69 13.77; H74 2.91 0.38 16.00; H75 1.25 1.78 17.55; C76 0.90 6.07 15.79; O77 1.00 5.01 14.86; H78 -0.02 6.64 15.60; H79 1.76 6.74 15.70; H80 0.85 5.66 16.81; C81 4.70 5.42 15.70; O82 3.61 5.10 14.85; H83 4.92 6.49 15.63; H84 4.43 5.18 16.74; H85 5.59 4.85 15.43; C86 5.23 1.93 15.80; O87 4.38 2.59 14.89; H88 5.23 0.84 15.61; H89 4.89 2.11 16.83; H90 6.26 2.29 15.69"}, "notes_on_the_results": {"doubts": ["By the path's end, W54–H73, W58–H73, W59–C68, W59–H73, W63–C68 and W64–C68 formed, and C68–H73 parted too. The energies include that."]}}, {"sort": "scission of its Hf–OMe bond", "equation": "HfCp(OMe)₃ → Hf(C₅H₅)(OMe)₂* + OMe*", "reacting_bonds": {"where_the_path's_search_began": "with the molecule's Hf brought to a W atom bonded to ten W, and its O to a W atom bonded to ten W", "bonds_to_break": ["Hf65–O77"], "pairs_that_the_search_drew_together": ["Hf65–W52", "O77–W64"]}, "outcome": "One saddle was found on the path.", "values": [{"quantity": "barrier, from the bound molecule to the highest saddle", "eV": {"r²SCAN+rVV10": 0.55, "optB88-vdW": 0.55, "rev-vdW-DF2": 0.53, "RPBE": 0.39}, "agreement": "The slab's 3 methods with dispersion span 0.02 eV, or 4% of r²SCAN+rVV10's value."}, {"quantity": "energy of the highest saddle, from the reactants apart", "eV": {"r²SCAN+rVV10": -3.31, "optB88-vdW": -2.82, "rev-vdW-DF2": -2.77, "RPBE": -0.41}, "agreement": "The slab's 3 methods with dispersion agree on the sign, and span 0.54 eV, or 16% of r²SCAN+rVV10's value. RPBE, without dispersion, has the same sign as r²SCAN+rVV10."}, {"quantity": "reaction energy with all the products on the surface, from the reactants apart", "eV": {"r²SCAN+rVV10": -4.01, "optB88-vdW": -3.42, "rev-vdW-DF2": -3.39, "RPBE": -0.92}, "agreement": "The slab's 3 methods with dispersion agree on the sign, and span 0.62 eV, or 15% of r²SCAN+rVV10's value. RPBE, without dispersion, has the same sign as r²SCAN+rVV10."}], "states": [{"state": "the saddle", "is": "a saddle", "energy_eV": -3.31, "lengths_Å": {"Hf65–O77": 3.33, "Hf65–W52": 3.15, "O77–W64": 1.98}, "imaginary_wavenumber_per_cm": 125, "bonded_neighbours_Å": {"W52": "O82 2.15, 10 W at 2.74 to 3.26, Hf65 3.15", "W64": "O77 1.98, 10 W at 2.73 to 3.28, Hf65 3.50", "Hf65": "O82 2.04, O87 2.05, C66 2.50, C67 2.51, C70 2.51, C68 2.52, C69 2.52, W63 2.78, W51 3.06, W52 3.15, W64 3.50", "O77": "C76 1.41, W64 1.98"}, "bader_charges_e": {"W52": 0.27, "W64": 0.43, "Hf65": 2.01, "O77": -1.18, "sum over the atoms from the gas": -0.56}, "work_function_eV": 3.55, "dipole_e_Å": 0.95, "other_bonds_since_the_reactants": "W51–Hf65, W51–O87, W52–O82 and W63–Hf65 formed"}, {"state": "the path's end", "is": "a minimum", "energy_eV": -4.01, "lengths_Å": {"Hf65–O77": 4.0, "Hf65–W52": 3.1, "O77–W64": 2.28}, "bonded_neighbours_Å": {"W52": "O82 2.13, 10 W at 2.69 to 3.25, Hf65 3.10", "W64": "O77 2.28, 10 W at 2.69 to 3.24, Hf65 3.50", "Hf65": "O87 2.03, O82 2.06, C69 2.50, C68 2.51, C67 2.52, C70 2.52, C66 2.53, W63 2.78, W51 3.05, W52 3.10, W64 3.50", "O77": "C76 1.44, W61 2.11, W49 2.21, W64 2.28"}, "bader_charges_e": {"W52": 0.28, "W64": 0.11, "Hf65": 1.98, "O77": -1.23, "sum over the atoms from the gas": -0.65}, "work_function_eV": 3.41, "dipole_e_Å": 1.04, "other_bonds_since_the_reactants": "W49–O77, W51–Hf65, W51–O87, W52–O82, W61–O77, W63–Hf65 and W64–Hf65 formed"}]}, {"sort": "scission of its Hf–C₅H₅ bond", "equation": "HfCp(OMe)₃ → Hf(OMe)₃* + C₅H₅*", "reacting_bonds": {"where_the_path's_search_began": "with the molecule's Hf brought to a W atom bonded to ten W, and its C to a W atom bonded to ten W", "bonds_to_break": ["Hf65–C66", "Hf65–C67", "Hf65–C68", "Hf65–C69", "Hf65–C70"], "pairs_that_the_search_drew_together": ["Hf65–W50", "C67–W62"]}, "outcome": "Two saddles were found on the path. The product has a lower form, which a learned potential found and DFT relaxed, and the way to it wasn't calculated. The reaction energy is that form's.", "values": [{"quantity": "barrier, from the bound molecule to the highest saddle", "eV": {"r²SCAN+rVV10": 1.38, "optB88-vdW": 1.41, "rev-vdW-DF2": 1.28, "RPBE": 1.37}, "agreement": "The slab's 3 methods with dispersion span 0.13 eV, or 9% of r²SCAN+rVV10's value."}, {"quantity": "energy of the highest saddle, from the reactants apart", "eV": {"r²SCAN+rVV10": -2.48, "optB88-vdW": -1.97, "rev-vdW-DF2": -2.02, "RPBE": 0.57}, "agreement": "The slab's 3 methods with dispersion agree on the sign, and span 0.51 eV, or 21% of r²SCAN+rVV10's value. RPBE, without dispersion, has the opposite sign to r²SCAN+rVV10."}, {"quantity": "reaction energy with all the products on the surface, from the reactants apart", "eV": {"r²SCAN+rVV10": -4.22, "optB88-vdW": -3.4, "rev-vdW-DF2": -3.59, "RPBE": -0.99}, "agreement": "The slab's 3 methods with dispersion agree on the sign, and span 0.82 eV, or 19% of r²SCAN+rVV10's value. RPBE, without dispersion, has the same sign as r²SCAN+rVV10."}], "states": [{"state": "saddle 2", "is": "a saddle", "energy_eV": -2.48, "lengths_Å": {"Hf65–C66": 4.18, "Hf65–C67": 4.15, "Hf65–C68": 3.37, "Hf65–C69": 2.83, "Hf65–C70": 3.44, "Hf65–W50": 2.98, "C67–W62": 2.39}, "imaginary_wavenumber_per_cm": 36, "bonded_neighbours_Å": {"W50": "O82 2.15, 10 W at 2.73 to 3.34, Hf65 2.98", "W62": "C67 2.39, C66 2.43, 10 W at 2.73 to 3.24", "Hf65": "O87 1.90, O77 2.04, O82 2.04, C69 2.83, W61 2.97, W49 2.98, W50 2.98", "C66": "H71 1.14, C70 1.42, C67 1.47, W62 2.43, W63 2.44", "C67": "H72 1.14, C68 1.43, C66 1.47, W62 2.39, W58 2.44", "C68": "H73 1.08, C69 1.41, C67 1.43", "C69": "H74 1.09, C68 1.41, C70 1.41, Hf65 2.83", "C70": "H75 1.08, C69 1.41, C66 1.42"}, "bader_charges_e": {"W50": 0.19, "W62": 0.26, "Hf65": 2.09, "C66": -0.3, "C67": -0.32, "C68": -0.04, "C69": -0.17, "C70": -0.03, "sum over the atoms from the gas": -0.75}, "work_function_eV": 3.38, "dipole_e_Å": 1.06, "other_bonds_since_the_reactants": "W49–Hf65, W50–O82, W58–C67, W58–H72, W61–Hf65, W61–O77, W63–C66 and W63–H71 formed"}, {"state": "the settled product", "bonded_neighbours_Å": {"W50": "O82 2.20, 10 W at 2.72 to 3.25, Hf65 3.11", "W62": "C68 2.11, C67 2.44, C69 2.63, 10 W at 2.72 to 3.23", "Hf65": "O87 1.92, O77 2.01, O82 2.03, W49 2.73, W50 3.11, W61 3.11", "C66": "H71 1.10, C70 1.49, C67 1.54, W63 2.42, W59 2.54, W58 2.58", "C67": "H72 1.09, C68 1.49, C66 1.54, W58 2.27, W62 2.44", "C68": "H73 1.09, C69 1.49, C67 1.49, W62 2.11", "C69": "H74 1.10, C70 1.47, C68 1.49, W63 2.39, W62 2.63", "C70": "H75 1.08, C69 1.47, C66 1.49, W63 2.12"}, "bader_charges_e": {"W50": 0.24, "W62": 0.44, "Hf65": 2.07, "C66": -0.39, "C67": -0.37, "C68": -0.25, "C69": -0.31, "C70": -0.23}, "work_function_eV": 3.31, "dipole_e_Å": 1.1}]}], "rates": {"about": "Rates are by transition-state theory, from each named method's energies on r²SCAN+rVV10's structures, with a value for each temperature. The spread is the range of the methods' logarithms. rev-vdW-DF2 and optB88-vdW are close kin, so their agreement shows little. Gases are ideal, with their translation, rigid rotation, symmetry number and spin. Calculated vibrations are r²SCAN+rVV10's harmonic ones, of the whole molecule and of the surface's light atoms that it engages. A small imaginary one counts as real, and any under 50 cm⁻¹ is raised to that. Estimated vibrations come from a rule of ours, which turns a gas's rigid motions into soft vibrations and is fitted to calculated ones, so their prefactors are only typical ones. On 919 calculated states, most of them outside that fit, it misses the free energy's thermal part by 12% on average (about 13-fold in a rate at 280 °C), and by far more with bulky ligands, so it's shifted to match a like calculated state where there is one. Every site is taken to cover 0.2 nm², to match the calculated one, to ignore its neighbours and to trap each molecule that strikes it while it's empty. Desorption follows from that by detailed balance. “At once” marks a constant over kT/h, about 10¹³ s⁻¹, where this theory fails and no spread is given. A reaction's rate is how fast an unreacted site is converted for good, if that were its only reaction. A product can fall back until its by-product leaves, or until a further step uses it up, which is assumed to take a second. Only the time that a site spends unreacted is counted, so a rate can exceed that step's. An H atom that splits off an arriving molecule on a metal is assumed not to return. The rate includes the wait for a molecule, so it can't exceed the collisions, and methods that all reach that limit may still differ on the barrier. Tunnelling, other conformers and a weakly bound molecule's free gliding are left out, so the spread isn't the whole error. These are single steps on an ideal face, and not rates of growth.", "celsius": [150, 250, 350, 450], "gas_pressure_Pa": 10, "log10_collisions_with_a_site_per_second": [4.1, 4.1, 4.1, 4.0], "the_whole_molecule": {"vibrations": "calculated", "entropy_of_adsorption_J_per_mol_K_at_250_C_and_1_bar": -292, "desorption": {"log10_prefactor_per_second_at_250_C": 23.2, "arrhenius_activation_energy_eV_at_250_C": {"r²SCAN+rVV10": 3.77, "rev-vdW-DF2": 3.22, "optB88-vdW": 3.29}, "log10_rate_constant_per_second": {"r²SCAN+rVV10": [-21.8, -13.2, -7.4, -3.2], "rev-vdW-DF2": [-15.2, -7.9, -2.9, 0.7], "optB88-vdW": [-16.0, -8.5, -3.5, 0.2], "spread": [6.6, 5.3, 4.5, 3.9]}}, "log10_share_of_sites_taken_if_it_did_not_react": {"r²SCAN+rVV10": [0.0, 0.0, 0.0, 0.0], "rev-vdW-DF2": [0.0, 0.0, 0.0, 0.0], "optB88-vdW": [0.0, 0.0, 0.0, 0.0], "spread": [0.0, 0.0, 0.0, 0.0]}}, "reactions": [{"equation": "HfCp(OMe)₃ → HfC₈H₁₂O₃* + H* + H*, in which further bonds part too", "vibrations": "calculated and estimated", "over_its_transition_state_from_the_bound_molecule": {"log10_prefactor_per_second_at_250_C": 11.9, "arrhenius_activation_energy_eV_at_250_C": {"r²SCAN+rVV10": 0.28, "rev-vdW-DF2": 0.35, "optB88-vdW": 0.66}, "log10_rate_constant_per_second": {"r²SCAN+rVV10": [8.5, 9.2, 9.6, 10.0], "rev-vdW-DF2": [7.7, 8.5, 9.0, 9.5], "optB88-vdW": [4.1, 5.6, 6.6, 7.3], "spread": [4.4, 3.6, 3.0, 2.7]}}, "log10_reverse_rate_constant_per_second": {"r²SCAN+rVV10": [-20.8, -14.6, -10.4, -7.3], "rev-vdW-DF2": [-18.0, -12.3, -8.5, -5.7], "optB88-vdW": [-18.1, -12.4, -8.6, -5.7], "spread": [2.8, 2.3, 1.9, 1.6]}, "log10_chance_that_a_colliding_molecule_reacts_before_it_leaves": {"r²SCAN+rVV10": [0.0, 0.0, 0.0, 0.0], "rev-vdW-DF2": [0.0, 0.0, 0.0, 0.0], "optB88-vdW": [0.0, 0.0, 0.0, 0.0], "spread": [0.0, 0.0, 0.0, 0.0]}, "log10_rate_per_site_per_second_if_it_were_the_only_reaction": {"r²SCAN+rVV10": [4.1, 4.1, 4.1, 4.0], "rev-vdW-DF2": [4.1, 4.1, 4.1, 4.0], "optB88-vdW": [3.8, 4.1, 4.1, 4.0], "spread": [0.3, 0.0, 0.0, 0.0]}}, {"equation": "HfCp(OMe)₃ → Hf(C₅H₅)(OMe)₂* + OMe*", "note": "By r²SCAN+rVV10 at 150 °C its product mostly falls back, so its rate rests on the assumed further step, and would be higher if that is quicker, as when its parts move apart on the metal or one of them desorbs.", "vibrations": "calculated", "over_its_transition_state_from_the_bound_molecule": {"log10_prefactor_per_second_at_250_C": 13.1, "log10_rate_constant_per_second": {"r²SCAN+rVV10": [6.6, 7.9, 8.7, 9.3], "rev-vdW-DF2": [6.8, 8.0, 8.8, 9.4], "optB88-vdW": [6.5, 7.8, 8.6, 9.3], "spread": [0.3, 0.2, 0.2, 0.1]}}, "log10_rate_per_site_per_second_if_it_were_the_only_reaction": {"r²SCAN+rVV10": [1.9, 1.6, 1.4, 1.2], "rev-vdW-DF2": [1.1, 0.9, 0.8, 0.8], "optB88-vdW": [0.7, 0.6, 0.5, 0.5], "spread": [1.2, 1.0, 0.9, 0.7]}}, {"equation": "HfCp(OMe)₃ → Hf(OMe)₃* + C₅H₅*", "note": "By r²SCAN+rVV10 at 450 °C its product mostly falls back, so its rate rests on the assumed further step, and would be higher if that is quicker, as when its parts move apart on the metal or one of them desorbs.", "vibrations": "calculated and estimated", "over_its_transition_state_from_the_bound_molecule": {"log10_prefactor_per_second_at_250_C": 13.1, "log10_rate_constant_per_second": {"r²SCAN+rVV10": [-3.3, -0.1, 2.0, 3.5], "rev-vdW-DF2": [-2.1, 0.8, 2.8, 4.2], "optB88-vdW": [-3.6, -0.4, 1.8, 3.3], "spread": [1.5, 1.2, 1.0, 0.9]}}, "log10_rate_per_site_per_second_if_it_were_the_only_reaction": {"r²SCAN+rVV10": [-3.3, -0.1, 1.9, 2.6], "rev-vdW-DF2": [-2.1, 0.8, 2.3, 2.2], "optB88-vdW": [-3.6, -0.5, 0.3, 0.3], "spread": [1.5, 1.3, 2.0, 2.3]}}]}, "run_times": ["placing of the adsorbate's starts, by geometry alone: 6 s on 4 vCPUs (Intel Xeon).", "relaxations with a learned potential, and not DFT, 2 runs (90 atoms): 2 to 37 s each on one shared H100.", "anneals by molecular dynamics, and relaxations with a learned potential, and not DFT, 4 runs (90 atoms): 26 to 54 s each on one shared H100.", "search for poses with the learned potential PET-MAD-S 1.6.0 and D3 (90 atoms): 1,070 s on 16 vCPUs (AMD EPYC).", "r²SCAN+rVV10 relaxation, with the learned potential PET-MAD choosing the steps, 10 runs (64 to 90 atoms): 108 to 1,243 s each on 16 vCPUs (AMD EPYC, Intel Xeon).", "r²SCAN+rVV10 single point, with a search for lower electronic states, 16 runs (64 to 90 atoms): 536 to 2,660 s each on 16 vCPUs (AMD EPYC, Intel Xeon).", "r²SCAN+rVV10 relaxation of a molecule in the DFT code, with the learned potential PET-MAD choosing the steps (26 atoms): 70 s on 16 vCPUs (AMD EPYC).", "r²SCAN+rVV10 single point of a molecule in the DFT code, with a search for lower electronic states (26 atoms): 55 s on 16 vCPUs (AMD EPYC).", "search for the step's paths with the learned potential PET-MAD and D3(BJ), 3 runs (90 atoms): 2,431 to 4,129 s each on 32 vCPUs (AMD EPYC, Intel Xeon).", "r²SCAN+rVV10 search for saddles and their ends in the DFT code, with the learned potential PET-MAD choosing the steps, 3 runs (90 atoms): 1,389 to 6,884 s each on 32 vCPUs (AMD EPYC, Intel Xeon).", "rev-vdW-DF2 single point of a molecule in the DFT code, with a search for lower electronic states (26 atoms): 46 s on 16 vCPUs (AMD EPYC).", "optB88-vdW single point of a molecule in the DFT code, with a search for lower electronic states (26 atoms): 306 s on 16 vCPUs (Intel Xeon).", "RPBE single point of a molecule in the DFT code, with a search for lower electronic states (26 atoms): 16 s on 16 vCPUs (AMD EPYC).", "rev-vdW-DF2 single point, with a search for lower electronic states, 3 runs (64 to 90 atoms): 257 to 433 s each on 16 vCPUs (AMD EPYC).", "optB88-vdW single point, with a search for lower electronic states, 3 runs (64 to 90 atoms): 913 to 1,438 s each on 16 vCPUs (Intel Xeon).", "RPBE single point, with a search for lower electronic states, 3 runs (64 to 90 atoms): 257 to 1,352 s each on 16 vCPUs (AMD EPYC, Intel Xeon).", "rev-vdW-DF2 single points on 3 structures in the DFT code, with a search for lower electronic states, 2 runs (90 atoms): 1,200 to 2,090 s each on 16 vCPUs (AMD EPYC).", "optB88-vdW single points on 3 structures in the DFT code, with a search for lower electronic states, 2 runs (90 atoms): 1,389 to 4,195 s each on 16 vCPUs (AMD EPYC, Intel Xeon).", "RPBE single points on 3 structures in the DFT code, with a search for lower electronic states, 2 runs (90 atoms): 1,067 to 4,746 s each on 16 vCPUs (AMD EPYC, Intel Xeon).", "rev-vdW-DF2 single points on 4 structures in the DFT code, with a search for lower electronic states (90 atoms): 1,531 s on 16 vCPUs (AMD EPYC).", "optB88-vdW single points on 4 structures in the DFT code, with a search for lower electronic states (90 atoms): 5,442 s on 16 vCPUs (Intel Xeon).", "RPBE single points on 4 structures in the DFT code, with a search for lower electronic states (90 atoms): 1,522 s on 16 vCPUs (AMD EPYC).", "r²SCAN+rVV10 force constants by finite differences in the DFT code, 25 runs (26 to 90 atoms): 1,096 to 5,827 s each on 16 vCPUs (AMD EPYC, Intel Xeon)."]}